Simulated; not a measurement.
{"formula": "V3Zn2", "space_group": "I4/mmm", "property": "surface energy and work function", "of": {"face": "(1 0 1)", "termination": "Zn, with V at 0.51 Å beneath it as cut"}, "method": {"name": "r²SCAN on a slab", "program": "dft", "known_error": "In our r²SCAN tests on four faces of Fe and Ni, work functions were 0.25 to 1.0 eV too low, and Fe's mean surface energy matched measurement; other magnets' are untested."}, "notes": ["The slab was started in the crystal's magnetic order, and no other was tried at the face.", "The surface stress is rough: in our test on one face of a metal, it went from 0.8 to 1.9 N/m with the mesh and the thickness.", "The moments are sizes, for each element's outermost atoms, however deep those lie. Each is within a sphere whose radius is about 0.4 of its atom's shortest bond, so a change in that bond at the face changes the value by that alone.", "The cut breaks 29.6 V–Zn (2.71 to 2.80 Å), 18.5 V–V (2.56 to 2.83 Å) and 7.4 Zn–Zn (2.56 Å) bonds per nm², for the two new faces together.", "The slab is bare and stoichiometric. A learned potential (PET-OMat) chose its cut and starting positions, from which r²SCAN relaxed it. A reconstruction may have been missed, and no other thickness was tried.", "The remaining notes are on the crystal's structure and ground state.", "r²SCAN can give a metal moments that are too large, or that the real one lacks, and can choose the wrong order."], "caution": "The crystal's structure or ground state is in some doubt; see the notes after the results.", "values": {"surface_energy_J_per_m2": 2.27, "work_function_eV": 4.16, "tensile_surface_stress_averaged_over_directions_N_per_m": 0.7, "outer_atoms_move_out_from_slab_middle_A": {"Zn": -0.05}, "moment_within_spheres_of_topmost_atoms_μB": {"V": 1.56}, "their_moment_within_spheres_in_the_crystal_μB": {"V": 1.05}}, "structure": {"cell": {"a": 2.559, "c": 20.95}, "sites": [["V", "2a", 0, 0, 0], ["V", "4e", 0, 0, 0.199], ["Zn", "4e", 0, 0, 0.4012]], "relaxed_in": "r²SCAN", "starting_structure": "a calculated one from the Alexandria database", "slab": {"atoms": 50, "thickness_A": 12.7, "surface_cell": {"a": 5.12, "b": 10.62, "gamma": 96.5}}}, "ground_state": {"method": "r²SCAN", "program": "dft", "energy_above_hull_meV_per_atom": 0, "magnetic_order": "antiferromagnetic"}, "notes_on_the_results": {"notes": ["The remaining notes are on the crystal's structure and ground state.", "In its magnetic order, a distortion strains the crystal by up to 2.9%, which is averaged out in the structure that is given."]}, "run_times": {"this_property": ["The learned potential PET-OMat, first guess at the structure, which DFT may not use (10 atoms): 11 s on 4 vCPUs (Intel Xeon).", "The learned potential PET-OMat, screening and relaxations of candidate slabs, 3 runs (at most 96 atoms): from 27 s (1 face) to 2.1 min (14 faces) on 16 vCPUs (AMD EPYC), summing to 3.3 min.", "r²SCAN relaxation in a fixed cell, 3 runs (spin-polarised, cell with vacuum): from 41 s (10 atoms, 110 k-points, 4 steps) to 7.6 min (50 atoms, 32 k-points, 7 steps) on 16 vCPUs (Intel Xeon), summing to 14 min.", "r²SCAN single point, 6 runs (spin-polarised): from 43 s (10 atoms, 240 k-points, cell with vacuum) to 10 min (50 atoms, 66 k-points, cell with vacuum) on 16 vCPUs (Intel Xeon), summing to 22 min.", "Together these used 10 vCPU-hours.", "These runs were for 3 cuts of its faces together."]}}